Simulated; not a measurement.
{"formula": "BaPdPtO6", "space_group": "P312", "property": "magnetocrystalline anisotropy and orbital moments", "method": {"name": "r²SCAN with spin–orbit coupling, by second variation with a local stand-in for r²SCAN's exchange–correlation kernel in the spins' response", "program": "dft", "known_error": "Our tests hardly cover such a crystal, and so don't give its error."}, "notes": ["These values belong to the calculated collinear order, which may well not be the real one, and another order would have others.", "Orbital moments are means over a site's atoms, within atomic spheres, in second variation, and positive where parallel to the atom's spin.", "With so heavy an element, second variation can be a third off a self-consistent result.", "With 4d and 5d ions we have set three insulators against measurements, whose sizes are uncertain by a factor of two or three. For SrRu₂O₆ and NaOsO₃ r²SCAN gave the measured easy axis, but a smaller size, by up to about five times, or fifteen with canting left out. For (NH₄)₂ReF₆, with rubidium standing in for its ammonium, it gave about twice the size that a powder's susceptibility suggests, and the other sign.", "The finest k-mesh has 600 points, with 153 empty bands and a smearing of 0.05 eV.", "The anisotropy is for 0 K, and includes the dipolar energy. We haven't tested the orbital moments against measurements.", "The remaining notes are on the crystal's structure and ground state.", "With spin–orbit coupling a gap in r²SCAN is usually too narrow, so it needn't be nearer the real one than the gap without.", "The magnetic orders were compared without spin–orbit coupling, which is strong on Pt, and can change which is lowest.", "r²SCAN can choose the wrong magnetic order, or give one to a crystal that really has none."], "caution": "Some of these results are doubtful; see the notes after them.", "values": {"anisotropy_constant_MJ_per_m3": -34.1, "anisotropy_energy_meV_per_magnetic_atom": -29, "easy_plane_at_right_angles_to": "c", "direction_is_clear_of_the_known_error": null, "orbital_moments_μB": {"spins along c": {"Pd": 0.045, "Pt": 0.061, "O": 0.013}, "spins along [1 −1 0]": {"Pd": 0.032, "Pt": 0.102, "O": 0.017}}}, "structure": {"cell": {"a": 5.233, "c": 5.756}, "sites": [["Ba", "1a", 0, 0, 0], ["Pd", "1d", "1/3", "2/3", 0.5], ["Pt", "1f", "2/3", "1/3", 0.5], ["O", "6l", 0.3798, 0.0034, 0.6896]], "relaxed_in": "r²SCAN", "starting_structure": "a calculated one from the Alexandria database"}, "ground_state": {"method": "r²SCAN", "program": "dft", "energy_above_hull_meV_per_atom": 85, "magnetic_order": "antiferromagnetic"}, "notes_on_the_results": {"notes": ["Its anisotropy is larger than any that has been measured without f electrons, so it is probably much too high.", "In the calculated order, spins are parallel out to 5.23 Å, and opposed in all of the Pt–Pt pairs at 5.76 Å and in all at 7.78 Å. The real crystal's pattern can be another.", "These values may be far off, even in sign, since it is an insulator whose Pt has 3 of one spin's d orbitals, and 1 of the other's, over 80% full. In a 4d or 5d ion with four d electrons, spin–orbit coupling may really cancel the moment.", "Spin–orbit coupling is added to the collinear state by second variation. In r²SCAN the spin moments within atomic spheres are Pd ±0.14, Pt ±0.45, O ±0.18 μB. Without spin–orbit coupling, and on a rough k-mesh, the gap is about 0.3 eV.", "The spins come out lying in the plane at right angles to c. Along c they cost 29.10 meV per magnetic atom more, so K = −34.15 MJ/m³, to within about 0.24 from the k-points and their smearing.", "In meV per magnetic atom, the energy along [1 −1 0] less that along c is made of −29.08 from spin–orbit coupling in second variation and −0.01 from the dipolar fields of every atom's moment, an anion's too (without a sample's shape). Half the change in each element's spin–orbit energy is Ba +0.06, Pd +2.89, Pt −38.80, O −0.11. That splits what two elements cause together equally between them, and would add up to the first part if second order were exact.", "The remaining notes are on the crystal's structure and ground state.", "Without a U, the gap in r²SCAN of a compound with moments on an open d shell can be several times too narrow."]}, "run_times": {"this_property": ["r²SCAN single point with force-theorem magnetic anisotropy, 2 runs (18 atoms, 75 k-points, spin-polarised): 31 s and 2.1 min (600-point k-mesh for the non-self-consistent bands) on 16 vCPUs (AMD EPYC).", "pymatgen, Ewald sums of magnetic dipoles: 1 s on 4 vCPUs (Intel Xeon).", "Together these used 42 vCPU-minutes."]}}